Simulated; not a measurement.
{"formula": "C2H2CuN3", "space_group": "P-1", "property": "band gap under pressure", "method": {"name": "r²SCAN+rVV10, from cells of slightly less and more volume with the shape and atoms relaxed, at 0 K", "program": "dft", "known_error": "In our tests of r²SCAN on nine mostly stiff crystals without moments, the gap's dE/d ln V was on average 1.0 eV from the measured one and its dE/dP 7 meV per GPa, though a soft crystal's error per GPa can be many times that."}, "notes": ["Its molecules, chains or layers are only weakly bound to one another, so the modulus, and any slope per GPa, is rough.", "The remaining notes are on the crystal's structure and ground state.", "The gap in r²SCAN+rVV10 is typically 20 to 30% too narrow, by our tests."], "caution": "Some of these results are doubtful; see the notes after them.", "values": {"gap_slope_with_pressure_meV_per_GPa": -33.8, "gap_slope_with_log_volume_eV": 0.8, "least_direct_gap_slope_with_log_volume_eV": 1.45, "hydrostatic_bulk_modulus_GPa": 23.6}, "structure": {"cell": {"a": 7.593, "b": 8.417, "c": 10.453, "alpha": 79.82, "beta": 78.66, "gamma": 81.54}, "sites": [["Cu", "2i", 0.0796, 0.1631, 0.472], ["Cu", "2i", 0.1755, 0.6053, 0.7564], ["Cu", "2i", 0.3604, 0.9185, 0.9714], ["Cu", "2i", 0.4153, 0.3222, 0.2648], ["C", "2i", 0.0556, 0.1429, 0.094], ["C", "2i", 0.1773, 0.6031, 0.3701], ["C", "2i", 0.217, 0.016, 0.23], ["C", "2i", 0.2371, 0.0893, 0.7205], ["C", "2i", 0.2599, 0.4675, 0.0208], ["C", "2i", 0.3068, 0.4517, 0.5151], ["C", "2i", 0.3425, 0.9211, 0.5902], ["C", "2i", 0.4159, 0.3358, 0.876], ["N", "2i", 0.0002, 0.2087, 0.2033], ["N", "2i", 0.1061, 0.1257, 0.2921], ["N", "2i", 0.117, 0.6657, 0.4807], ["N", "2i", 0.1915, 0.0212, 0.1052], ["N", "2i", 0.2029, 0.5664, 0.5756], ["N", "2i", 0.2305, 0.0598, 0.5989], ["N", "2i", 0.2804, 0.4578, 0.8911], ["N", "2i", 0.297, 0.4688, 0.3859], ["N", "2i", 0.3461, 0.9776, 0.7832], ["N", "2i", 0.3732, 0.3605, 0.0821], ["N", "2i", 0.4155, 0.8677, 0.6973], ["N", "2i", 0.4748, 0.2736, 0.9873], ["H", "2i", -0.004, 0.1812, 0.0062], ["H", "2i", 0.135, 0.6552, 0.2774], ["H", "2i", 0.1634, 0.1932, 0.7627], ["H", "2i", 0.1604, 0.5524, 0.07], ["H", "2i", 0.3186, 0.9338, 0.2744], ["H", "2i", 0.3696, 0.8587, 0.5055], ["H", "2i", 0.3909, 0.3552, 0.5642], ["H", "2i", 0.4715, 0.2935, 0.7832]], "relaxed_in": "r²SCAN+rVV10", "starting_structure": "a measured one from the Crystallography Open Database"}, "ground_state": {"method": "r²SCAN+rVV10", "program": "dft", "energy_above_hull_meV_per_atom": 212, "band_gap_eV": 2.14, "magnetic_order": "none"}, "notes_on_the_results": {"notes": ["With 2% less and more volume (steps of 0.02 in ln V), and the shape and atoms relaxed, the pressure changes by +0.51 and −0.43 GPa, which is a bulk modulus of 23.6 GPa. Each 1% of volume changes a by 0.50%, b by 0.46% and c by 0.08%, and the angles too.", "The r²SCAN+rVV10 gap changes by −15 meV when squeezed and by +17 meV when stretched, so dE/d ln V is 0.80 eV and dE/dP is −33.8 meV per GPa.", "The least direct gap changes by −29 meV when squeezed and by +29 meV when stretched, so its dE/d ln V is 1.45 eV and its dE/dP is −61.3 meV per GPa.", "A slope of under 1 eV in the volume is within the method's error, so even its sign is unsure.", "The remaining notes are on the crystal's structure and ground state.", "Its volume ends 8% smaller than in the measured structure from which it began. The calculation leaves out thermal and zero-point expansion."]}, "run_times": {"this_property": ["r²SCAN+rVV10 relaxation in a fixed cell, 11 runs (64 atoms, 72 k-points): from 48 s (1 step) to 4.0 min (6 steps) on 16 vCPUs, summing to 27 min.", "r²SCAN+rVV10 single point with band energies, 3 runs (64 atoms, 18 k-points): from 27 s (bands at 35 k-points) to 40 s (bands at 41 k-points) on 16 vCPUs (Intel Xeon), summing to 99 s.", "Together these used 7.6 vCPU-hours."]}}